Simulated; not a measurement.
{"material": "Pm-3m HoHg(100) on I4₁/amd Mo₂N(100)", "family": "joints between two conductors", "design": {"substrate": "Mo2N", "film": "HoHg", "fit": 1}, "method": "One abrupt interface between two stoichiometric slabs in vacuum, at 0 K, with the film strained to the substrate. Indices are on the axes of each space group's standard setting. Each crystal was relaxed beforehand in r²SCAN+rVV10 in VASP. The learned potential PET-MAD ranked its faces and endings, and with D3 chose the arrangement, and but for magnetic metals and some other magnets set the film's thinning and inner displacements and each slab's far face, which DFT holds as they are. r²SCAN+rVV10 in our DFT code (PAW, 480 eV, dipole correction) relaxed up to 6 Å on each side of the interface, and the same atoms of each slab alone, for up to three pairs of endings. The values are those of the pair with the highest work of separation less the cost of its two cuts, which is the potential's less what the bare slabs gain in DFT.", "check_against_measurements": {"summary": "The works were compared with published values for 30 pairs. The 6 pairs of solid elements, whose values rest on estimated surface energies, were 0.27 J/m² off (root mean square), but the 24 of a metal on a carbide, nitride or boride, mostly measured as liquid drops and then raised by 28% (the median by which the solid metals' calculated surface energies exceed their liquids' measured surface tensions), were 1.3 J/m² too high on average, and their differences hardly beat predicting none (1.15 against 1.26 J/m²). The work functions of 41 faces, nearly all of elements, were 0.31 eV off, and 0.11 eV too low on average. Works between other compounds, and the distance, are unchecked. About a fifth of the library was added after this comparison: most of its magnets, ordered alloys and semimetals, every crystal of over 24 atoms, and those with Pr, Nd or a noble gas.", "properties": {"work of separation": {"bar": "missed, with an error in a change of 1.18 J/m², against a bar of 0.45 and 1.44 for predicting no change", "least_change_taken_as_resolved": "1.45 J/m²"}, "contact potential": {"bar": "missed, with an error in a change of 0.41 eV, against a bar of 0.30 and 0.82 for predicting no change", "least_change_taken_as_resolved": "0.45 eV"}}}, "known_limit": "Where our DFT code holds a lanthanide's 4f shell in the core, it uses pslibrary's PAW files with an added f projector. That projector was set by agreement with VASP, so a repeat in VASP isn't wholly independent.", "warnings": ["The 4f electrons of Ho are held in the core, as for a trivalent atom, by pslibrary's PAW files with an added f projector that was set by agreement with VASP.", "Nothing tests how far the two crystals would react in time, or whether this interface could be grown. Other faces, endings or oxygen contents can give very different values."], "substrate": {"formula": "Mo2N", "space_group": "I4_1/amd", "lattice_lengths_A": [4.255, 4.255, 7.913], "face": "(100)", "cells_in_the_ending": 1, "outer_planes_before_relaxing": "Mo₄N₂, Mo₄N₂ at 2.1 Å", "on_the_relaxed_bare_face": "each element's outermost atom lies at a depth of 0.0 Å for N and 0.3 Å for Mo", "bare_work_function_eV": 4.02}, "film": {"formula": "HoHg", "space_group": "Pm-3m", "lattice_lengths_A": [3.66, 3.66, 3.66], "face": "(100)", "cells_in_the_ending": 1, "outer_planes_before_relaxing": "Ho, Hg at 1.8 Å", "on_the_relaxed_bare_face": "each element's outermost atom lies at a depth of 0.0 Å for Ho and 1.5 Å for Hg", "note": "The lattice lengths are the unstrained crystal's, and the bare levels the strained film's.", "bare_work_function_eV": 3.39}, "fit": "5 cells of HoHg(100) on 2 of Mo₂N(100), with [02-1] along [001], in 67.3 Å² and 112 atoms; the film is strained by +4.0% and −3.3% in the plane and +0.0% along its normal", "values": {"work_of_separation_J_per_m2": 3.21, "shortest_distance_across_A": 2.29, "contact_potential_eV": -0.62}, "standard_errors": {}, "definitions": {"work_of_separation_J_per_m2": "The energy to part the interface into two relaxed slabs, with the film still strained.", "shortest_distance_across_A": "The shortest distance between an atom of the substrate and one of the film.", "contact_potential_eV": "The film's work function less the substrate's, on the bare faces that join."}, "search": ["the learned potential PET-MAD, with D3's dispersion, relaxed 32 placings of 2 pairs of endings, and has a work of separation of 3.06 J/m² for this one", "Mo₂N ends, before relaxing and in one cell of its face, in Mo₄N₂, Mo₄N₂ at 2.1 Å", "HoHg ends, before relaxing and in one cell of its face, in Ho, Hg at 1.8 Å", "the potential has no spin, and was given Y in place of Ho"], "other_endings": ["in the same DFT with HoHg ending in Hg, Ho at 1.8 Å, which ranks 0.97 J/m² behind: contact potential +0.36 eV and work of separation 2.30 J/m², with a bare work function of 4.38 eV for HoHg and Ho–N nearest across (its joined cell's furthest atom, of Ho, moved 1.44 Å; less sure, for a rearranged joined cell)"], "bonding": "shortest distance across 2.29 Å (Ho–N, the film's atom first); contacts within 1.17 times their covalent radii and 0.7 Å of both atoms' shortest: Ho–N 7.4 per nm² at 2.29–2.38 Å, Ho–Mo 8.9 per nm² at 2.81–3.35 Å", "structure": {"cell_A": [[0.0, 7.913, 0.0], [-8.51, 0.0, 0.0], [0.0, 0.0, 40.32]], "symbols": "Mo Mo Mo Mo N N Mo Mo Mo Mo N N Mo Mo Mo Mo N N Mo Mo Mo Mo N N Mo Mo Mo Mo N N Mo Mo Mo Mo N N Mo Mo Mo Mo N N Mo Mo Mo Mo N N Mo Mo Mo Mo N N Mo Mo Mo Mo N N Mo Mo Mo Mo N N Mo Mo Mo Mo N N Hg Ho Hg Ho Hg Ho Hg Ho Hg Ho Hg Ho Hg Ho Hg Ho Hg Ho Hg Ho Hg Ho Hg Ho Hg Ho Hg Ho Hg Ho Hg Ho Hg Ho Hg Ho Hg Ho Hg Ho", "substrate_atoms": 72, "positions_from_the_learned_potential_A": [[-2.13, 5.97, 7.36], [-4.26, 7.86, 7.36], [-8.51, 3.79, 7.47], [-2.13, 2.14, 7.47], [-4.26, 5.77, 7.07], [-2.13, 0.15, 7.07], [-8.51, 1.75, 9.46], [-2.13, 4.18, 9.46], [-2.12, 7.83, 9.32], [-4.26, 6.0, 9.32], [-2.13, 2.04, 9.45], [-4.26, 3.88, 9.45], [-2.13, 5.81, 11.56], [-4.25, 0.13, 11.56], [-8.51, 3.86, 11.56], [-2.13, 2.08, 11.56], [-4.26, 5.95, 11.47], [-2.13, 7.89, 11.47], [-8.5, 1.85, 13.64], [-2.13, 4.12, 13.6], [-2.12, 7.82, 13.58], [-4.25, 6.0, 13.62], [-2.13, 2.01, 13.67], [-4.26, 3.92, 13.73], [-2.11, 5.76, 15.67], [-4.28, 0.21, 15.68], [-0.0, 3.87, 15.9], [-2.13, 2.07, 15.75], [-4.24, 6.01, 15.73], [-2.14, 7.86, 15.66], [-0.18, 1.87, 17.89], [-2.12, 3.79, 17.75], [-2.17, 0.09, 17.61], [-4.18, 6.01, 17.75], [-2.24, 1.87, 18.88], [-4.2, 3.92, 18.09], [-6.38, 5.97, 7.36], [-0.0, 7.86, 7.36], [-4.25, 3.79, 7.47], [-6.38, 2.14, 7.47], [-0.0, 5.77, 7.07], [-6.38, 0.15, 7.07], [-4.25, 1.75, 9.46], [-6.38, 4.18, 9.46], [-6.38, 7.83, 9.32], [-0.0, 6.0, 9.32], [-6.38, 2.04, 9.45], [-8.51, 3.88, 9.45], [-6.38, 5.81, 11.56], [-8.51, 0.13, 11.56], [-4.25, 3.86, 11.56], [-6.38, 2.08, 11.56], [-0.01, 5.95, 11.47], [-6.38, 7.89, 11.47], [-4.27, 1.84, 13.6], [-6.38, 4.11, 13.64], [-6.39, 7.84, 13.6], [-0.01, 6.02, 13.63], [-6.39, 2.02, 13.72], [-0.0, 3.94, 13.71], [-6.38, 5.74, 15.79], [-8.5, 0.19, 15.71], [-4.26, 3.89, 15.9], [-6.42, 2.09, 15.91], [-8.51, 5.97, 15.81], [-6.39, 7.88, 15.7], [-4.2, 1.77, 17.87], [-6.38, 4.1, 17.93], [-6.34, 7.75, 17.76], [-8.48, 6.33, 17.89], [-6.45, 1.93, 18.04], [-0.06, 4.09, 18.03], [-6.22, 3.95, 33.25], [-0.26, 4.74, 31.57], [-6.21, 3.95, 29.69], [-0.26, 4.74, 27.81], [-6.21, 3.95, 25.98], [-0.24, 4.76, 24.11], [-6.22, 3.92, 22.23], [-0.26, 4.47, 20.3], [-2.81, 5.53, 33.25], [-5.36, 6.32, 31.57], [-2.81, 5.54, 29.69], [-5.36, 6.32, 27.81], [-2.81, 5.53, 25.98], [-5.35, 6.32, 24.07], [-2.81, 5.6, 22.2], [-5.68, 6.32, 20.35], [-4.52, 0.78, 33.25], [-7.06, 1.57, 31.57], [-4.51, 0.79, 29.69], [-7.07, 1.58, 27.81], [-4.51, 0.78, 25.98], [-7.05, 1.54, 24.1], [-4.43, 0.77, 22.2], [-6.79, 1.57, 20.31], [-1.11, 2.36, 33.25], [-3.66, 3.15, 31.57], [-1.1, 2.37, 29.69], [-3.66, 3.16, 27.81], [-1.11, 2.37, 25.98], [-3.65, 3.17, 24.09], [-1.07, 2.34, 22.39], [-3.63, 3.3, 20.33], [-7.92, 7.11, 33.25], [-1.96, 7.9, 31.57], [-7.91, 7.12, 29.69], [-1.96, 7.91, 27.81], [-7.92, 7.11, 25.98], [-1.98, 7.89, 24.16], [-8.03, 7.12, 22.2], [-1.9, 0.12, 20.4]], "relaxed_positions_A": [[-2.13, 5.97, 7.36], [-4.26, 7.86, 7.36], [-8.51, 3.79, 7.47], [-2.13, 2.14, 7.47], [-4.26, 5.77, 7.07], [-2.13, 0.15, 7.07], [-8.51, 1.75, 9.46], [-2.13, 4.18, 9.46], [-2.12, 7.83, 9.32], [-4.26, 6.0, 9.32], [-2.13, 2.04, 9.45], [-4.26, 3.88, 9.45], [-2.13, 5.81, 11.56], [-4.25, 0.13, 11.56], [-8.51, 3.86, 11.56], [-2.13, 2.08, 11.56], [-4.26, 5.95, 11.47], [-2.13, 7.89, 11.47], [-8.5, 1.91, 13.66], [-2.12, 4.06, 13.63], [-2.12, 7.8, 13.57], [-4.24, 6.03, 13.61], [-2.12, 1.96, 13.65], [-4.25, 3.97, 13.69], [-2.11, 5.79, 15.66], [-4.28, 0.12, 15.7], [0.03, 3.88, 15.89], [-2.14, 2.07, 15.74], [-4.23, 5.93, 15.8], [-2.13, 7.89, 15.67], [-0.13, 1.89, 17.87], [-2.1, 3.72, 17.74], [-2.17, 0.11, 17.65], [-4.18, 6.1, 17.84], [-2.34, 1.82, 18.96], [-4.21, 3.94, 18.04], [-6.38, 5.97, 7.36], [-0.0, 7.86, 7.36], [-4.25, 3.79, 7.47], [-6.38, 2.14, 7.47], [-0.0, 5.77, 7.07], [-6.38, 0.15, 7.07], [-4.25, 1.75, 9.46], [-6.38, 4.18, 9.46], [-6.38, 7.83, 9.32], [-0.0, 6.0, 9.32], [-6.38, 2.04, 9.45], [-8.51, 3.88, 9.45], [-6.38, 5.81, 11.56], [-8.51, 0.13, 11.56], [-4.25, 3.86, 11.56], [-6.38, 2.08, 11.56], [-0.01, 5.95, 11.47], [-6.38, 7.89, 11.47], [-4.26, 1.89, 13.64], [-6.38, 4.04, 13.66], [-6.38, 7.81, 13.61], [-0.02, 6.04, 13.62], [-6.38, 1.96, 13.69], [0.01, 3.99, 13.7], [-6.37, 5.81, 15.77], [-8.5, 0.14, 15.73], [-4.27, 3.85, 15.88], [-6.43, 2.08, 15.89], [-8.51, 5.95, 15.82], [-6.39, 7.93, 15.77], [-4.23, 1.8, 17.83], [-6.36, 4.15, 17.94], [-6.32, 7.69, 17.84], [-8.48, 6.33, 17.91], [-6.45, 1.97, 18.0], [-0.04, 4.09, 18.01], [-6.21, 3.95, 33.05], [-0.25, 4.74, 31.37], [-6.2, 3.96, 29.48], [-0.25, 4.75, 27.61], [-6.21, 3.96, 25.78], [-0.24, 4.78, 24.0], [-6.19, 3.91, 22.26], [-0.3, 4.49, 20.26], [-2.81, 5.54, 33.05], [-5.36, 6.33, 31.37], [-2.8, 5.54, 29.48], [-5.36, 6.33, 27.61], [-2.8, 5.54, 25.78], [-5.35, 6.34, 23.99], [-2.82, 5.6, 22.13], [-5.71, 6.31, 20.42], [-4.51, 0.79, 33.05], [-7.06, 1.58, 31.37], [-4.5, 0.79, 29.48], [-7.06, 1.58, 27.61], [-4.51, 0.79, 25.78], [-7.05, 1.54, 24.01], [-4.47, 0.81, 22.22], [-6.76, 1.6, 20.27], [-1.1, 2.37, 33.05], [-3.65, 3.16, 31.37], [-1.1, 2.38, 29.48], [-3.65, 3.16, 27.61], [-1.1, 2.37, 25.78], [-3.63, 3.18, 23.98], [-1.04, 2.35, 22.39], [-3.63, 3.33, 20.26], [-7.91, 7.12, 33.05], [-1.95, 7.91, 31.37], [-7.91, 7.12, 29.48], [-1.95, 7.91, 27.61], [-7.91, 7.12, 25.78], [-1.99, 7.9, 24.07], [-8.03, 7.16, 22.21], [-1.88, 0.15, 20.44]], "largest_force_eV_per_A": 0.075}, "run_times": ["structure search with the learned potential PET-MAD and D3 (112 atoms): 154 s on 16 vCPUs (Intel Xeon).", "r²SCAN+rVV10 relaxation of a slab in our DFT code, 5 runs (40 to 112 atoms): 29 to 693 s each on 16 vCPUs (AMD EPYC, Intel Xeon).", "r²SCAN+rVV10 single point of a slab in our DFT code, 4 runs (40 to 112 atoms): 38 to 286 s each on 16 vCPUs (AMD EPYC).", "r²SCAN+rVV10 single point of a slab in our DFT code (40 atoms): 243 s on 16 vCPUs (Intel Xeon)."]}